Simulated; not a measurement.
{"formula": "BaAg2PdF6", "space_group": "C2/m", "property": "point defect", "of": {"defect": "K on Ba's site"}, "method": {"name": "r²SCAN supercell at one k-point, searched from several starting structures in PBEsol, corrected for its size, and set against HSE06's band edges", "program": "VASP 6.6.1, with our DFT code for the band edges and the permittivity, and pydefect 0.10.1 for the correction", "known_error": "Twenty-four acceptors' levels were 0.26 eV from measured ones on average, and mostly too deep; formation energies were 0.5 eV off for Schottky and Frenkel pairs, nearly all in halides, and a like calculation of neutral oxygen vacancies was 0.8 eV off."}, "notes": ["Charges from +1 to −1 were calculated, in a supercell of 60 atoms whose images lie 9.9 Å apart. There, at one mean-value k-point, away from Γ, VASP relaxed eight defect structures with PBEsol, and then, with r²SCAN, the best at each charge that the defect held. A relaxation stops, often at its first step in the second functional, once it is predicted to gain under 4 meV more in the first or 8 meV in the second, and that gain is counted. One that runs out of steps may have up to 50 meV left. The size correction (after Kumagai and Oba) uses a static permittivity of 6.7 to 9.4 by axis.", "The remaining notes are on the crystal's structure and ground state.", "r²SCAN puts Cu's and Ag's filled d levels too high, so such a compound's gap is typically 1 to 2 eV too narrow, and can close."], "caution": "Some of these results are doubtful; see the notes after them.", "structure": {"cell": {"a": 9.145, "b": 5.772, "c": 6.689, "beta": 114.13}, "sites": [["Ag", "4i", 0.213, 0, 0.6998], ["Ba", "2a", 0, 0, 0], ["Pd", "2d", 0, 0.5, 0.5], ["F", "4e", 0.25, 0.25, 0], ["F", "8j", 0.0815, 0.2552, 0.3659]], "relaxed_in": "r²SCAN", "starting_structure": "a calculated one from the Alexandria database"}, "values": {"host_band_gap_eV": 3.29, "stable_charges": [0, -1], "transition_levels": [{"charges": "0/-1", "above_valence_band_eV": 1.2, "below_conduction_band_eV": 2.09}], "formation_energy_with_fermi_level_at_valence_band_top_eV": {"0": 0.26, "-1": 1.46}, "formation_energy_with_fermi_level_in_mid_gap_eV": -0.18, "growth_for_these_energies": {"favours_the_defect": "most", "chemical_potentials_from_elements_at_0_K_eV": {"K": -4.34, "Ba": -8.58}, "in_equilibrium_with": ["the phases into which the crystal would decompose, in its place", "solid Ba₂PdF₆ from the Materials Project", "solid K₂PdF₆ from the Materials Project"]}, "unpaired_electrons": {"0": 1, "-1": 0}}, "ground_state": {"method": "r²SCAN", "program": "our DFT code", "energy_above_hull_meV_per_atom": 66, "magnetic_order": "none"}, "notes_on_the_results": {"notes": ["Aligned by the mean electrostatic potential, HSE06's valence-band top lies 0.98 eV below r²SCAN's, and its conduction-band bottom 0.90 eV above r²SCAN's, whose gap is 1.41 eV with the supercell's settings. Unless it is said below, a deep level stays put while those edges move, so its depth changes by that edge's shift.", "At a charge of −1, it has 8 F at 2.72 to 2.80 Å and 2 Ag at 3.22 Å, where Ba had 8 F at 2.70 Å and 2 Ag at 3.32 Å. At a charge of 0, with one unpaired electron and 56% of the atoms' spin on six Ag, it has 8 F at 2.70 to 2.80 Å and 2 Ag at 3.21 Å, where Ba had 8 F at 2.70 Å and 2 Ag at 3.32 Å.", "These energies put the crystal 66 meV per atom above its competing phases of other formulas, so it is taken as level with them, which narrows the chemical potentials' range or fixes them.", "The following capture's numbers are only for information, and aren't settled, since its level may in truth be shallow. At a charge of 0 the defect can capture an electron from the conduction-band bottom, which frees 2.09 eV. The atoms then move, by 2.0 amu^½ Å in mass-weighted distance, and give 0.46 eV to phonons, so the emission peaks at 1.63 eV. Of that relaxation, 0.34 eV is the correction for the cell's size, mostly for the ions' polarisation beyond it. The motion and its forces are only those within the cell. By the forces that set off that motion, the phonons' mean energy is 31 meV, and so the Huang–Rhys factor is 15. That makes the band 0.28 eV wide at half its height in the cold, and 0.39 eV at 300 K. The two states' parabolas cross 1.4 eV up, which is the classical barrier to capture without light. Any error in HSE06's gap passes into these energies.", "Not every starting structure settled in the search for a distortion that traps a hole at a charge of −1, so a lower state at a charge of 0 may have been missed.", "These further numbers aren't settled. At a charge of 0 the search for a trapped hole found one that is bound by 1.50 eV, but its level reached the gap's other edge, where this method can't follow it. The distortion that traps the hole costs 0.89 eV, so that its light would peak at 0.90 eV.", "With the Fermi level at the valence-band top, the formation energy is 1.63 eV at a charge of +1. By these runs that charge is never stable, and in a larger cell the defect may not keep it.", "F₂ is taken as no richer than at 1000 K and 1 bar, and all else is at 0 K. With the Fermi level less than 1.83 eV below the conduction-band bottom its energy is below zero, so it would form until it had pushed the Fermi level back. No growth is in equilibrium with so unstable a crystal. Its own atoms' chemical potentials are on average 0.07 eV higher than those that are used, and one element's may be many times that, which would shift the formation energies, but not the levels.", "The depth of the level (0/−1) is nearly all the valence-band top's move to HSE06's and the size correction, so it may in truth be shallow. Only the nearest neighbours are listed, so longer bonds may be left out. In such a compound of Pd, HSE06's gap may be too wide as well as too narrow, and the levels' depths err with it. The edges' error also passes into the formation energies of charged states, and of those with a shallow or localised carrier."]}, "run_times": {"this_property": ["Our DFT code, r²SCAN single point (10 atoms, 60 k-points): 12 s on 4 vCPUs (Intel Xeon).", "Our DFT code, HSE06 single point with band energies (10 atoms, 60 k-points, bands at 3 k-points): 2.1 min on 16 vCPUs (Intel Xeon).", "Our DFT code, r²SCAN single point with band energies (10 atoms, 144 k-points, bands at 4 k-points): 13 s on 4 vCPUs (Intel Xeon).", "Our DFT code, r²SCAN DFPT Γ-point phonons, permittivity and Born charges with their ground state (10 atoms, 96 k-points, further k-points of its own for the field's response): 77 s on 16 vCPUs (Intel Xeon).", "pydefect, finite-size charge corrections, 19 runs: 2 to 4 s each on 4 vCPUs, summing to 49 s.", "Its runs, timed or not, include those on the perfect crystal, and any on an element, but not those behind its hull of competing phases."]}}